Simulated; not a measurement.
{"material": "amorphous SiO₂/largely crystalline HfO₂ with an oxide layer of 50% Sc and 50% V", "family": "dipole layers between amorphous silica and largely crystalline hafnia", "design": {"dopant": "Sc", "codopant": "V", "share": 50}, "added_cations_1e14_per_cm2": {"Sc": 3.63, "V": 3.63}, "method": "Learned potentials made this structure. NEP89 quenched the two films, and PET-MAD relaxed them, and then, with every mass set to 25 u, melted the middle of the stack at 5000 K, held it at 3200 K for 4.5 ps, cooled it to 1400 K in 9 ps and then to 100 K, and relaxed it. r²SCAN at 500 eV (PAW, Γ point, dipole correction) then relaxed it for up to 12 steps, towards 0.12 eV/Å. Atoms tagged 0 stayed where the potentials put them, and those tagged 2 moved as one body. The undoped stacks' and crystalline oxides' values were calculated beforehand in the DFT code, with the same PAW files. A threshold shift is the vacuum step of a blank, which is the same stack with a layer of HfO₂, less this stack's.", "check_against_measurements": "This method missed its check: for six elements, differences between mean shifts were 0.32 V off, where 0.25 was allowed and predicting no change gives 0.44. That supports a large change's direction, and not its size. The other quantities are unchecked. Measured with Sc alone, in other stacks: −0.05 V for a whole film of its oxide, with fixed charge taken out (Adachi et al., ECS Transactions 11(4), 157, 2007). No measured shift was compared for V.", "limits": "There is no silicon channel, gate metal or fixed charge, and the layer was put at the interface by hand. The potentials have no explicit long-range electrostatics. PET-MAD's energies favour large dipoles more than r²SCAN's do, so it probably exaggerates differences between layers. The slab's free faces can set its gap. The melt's height is fixed by an assumed volume for each oxide, which the added thickness mostly repeats.", "note": "This is one small glass. Its step scatters from glass to glass by 0.6 to 1.2 V, depending on the layer, so only the mean of many is a prediction. A state's shares are as the DFT code divides it among the atoms, and another division would give other shares.", "zero_of_the_shifts": "The blank only adds HfO₂ to HfO₂, which should shift nothing, yet its vacuum step lies 0.26 ± 0.05 V from that of the stack with no layer, for an unknown cause. So the zero of these shifts is unsure by about that much, and those from the blank were mostly more negative than the measured ones. This layer's mean shift is negative from the blank and positive from the stack with no layer, so the calculation doesn't show which way it moves a threshold.", "threshold_shift_of_all_cells_V": {"mean": -0.174, "standard_error": 0.071, "cells": 126, "mean_from_the_stack_with_no_layer": 0.092}, "r2SCAN": {"vacuum_step_hafnia_less_silica_eV": -0.679, "slab_gap_eV": 2.717, "highest_filled_state_shares": {"Si": 0.0, "O": 0.95, "Hf": 0.04, "Sc": 0.0, "V": 0.0}, "lowest_empty_state_shares": {"Si": 0.02, "O": 0.27, "Hf": 0.01, "Sc": 0.01, "V": 0.7}, "threshold_shift_V": -0.714, "largest_force_left_eV_per_angstrom": 0.558, "dopants": {"Sc": {"effective_coordination_number": 4.46, "oxygen_bond_angstrom": 2.028, "share_of_its_oxygens_on_Si": 0.16, "share_of_its_oxygens_on_Hf": 0.58}, "V": {"effective_coordination_number": 3.72, "oxygen_bond_angstrom": 1.7, "share_of_its_oxygens_on_Si": 0.31, "share_of_its_oxygens_on_Hf": 0.25}}, "Si_O_Si_bridges": 44, "oxygens_on_one_Si": 8, "O_O_bonds": 0}, "structure_from_the_learned_potentials": {"cell_angstrom": [10.5, 10.5, 29.0], "elements": "Si O O O O O O O O O Si Si O Si O O O O O Si O O Si Si Si O O Si O O O O O Si Si Si Si O O O Si O Si O O Si O Si O O O O O O O Si Si O O Si O Si Si O O Si O O O O O Si Hf Hf O Hf Hf O O O Hf O Hf O O O O O O O O O O O Hf Hf O O O O O O O O O O O Hf O O O Hf O Hf Hf O Hf O O Hf O Hf Hf O O Hf O O Hf O O Hf Hf O Hf O O O Hf O Hf O O Hf O O O O O Sc O V O O O V O O O O O Sc O Sc Sc V O V", "tags": "010010000000111110100001100110100011110101010110101010110010011000011110111212122212222222211122112221121221121212111212122211122111212111121221111111111111111111111111", "positions_angstrom": [[1.001, 0.464, 6.082], [0.209, 10.066, 12.191], [0.733, 9.462, 5.456], [10.414, 1.648, 5.741], [4.892, 9.701, 12.597], [9.079, 9.995, 8.42], [3.467, 5.588, 7.294], [7.79, 6.24, 5.094], [2.524, 7.428, 5.469], [0.857, 7.606, 7.407], [3.625, 1.691, 6.546], [9.263, 5.832, 5.677], [9.124, 1.624, 12.207], [4.063, 9.172, 11.301], [6.445, 1.463, 12.078], [5.36, 4.508, 10.55], [7.206, 6.398, 11.367], [1.061, 4.887, 7.644], [0.688, 9.14, 9.754], [0.24, 6.236, 8.037], [2.949, 3.075, 7.033], [9.174, 3.035, 7.774], [0.988, 7.881, 5.805], [6.509, 5.59, 10.162], [4.122, 3.482, 10.41], [4.939, 6.402, 5.146], [7.831, 2.153, 5.716], [0.066, 1.121, 11.715], [0.102, 6.253, 9.648], [4.55, 7.909, 7.226], [4.623, 2.003, 9.946], [6.599, 3.22, 7.774], [0.977, 0.293, 7.688], [2.572, 4.368, 7.907], [7.767, 2.344, 11.664], [0.067, 10.414, 8.968], [10.445, 6.58, 11.239], [7.425, 9.016, 10.294], [10.41, 6.859, 5.084], [7.144, 8.323, 12.928], [3.802, 6.824, 6.261], [7.857, 2.383, 10.026], [9.294, 2.764, 6.15], [7.73, 4.873, 9.373], [5.089, 1.95, 5.878], [7.744, 7.941, 11.471], [2.973, 4.08, 9.432], [7.906, 3.385, 8.751], [1.261, 2.052, 12.317], [3.947, 0.714, 7.779], [2.156, 3.698, 14.242], [9.305, 6.053, 7.301], [0.096, 1.125, 10.068], [6.349, 5.993, 7.256], [3.331, 3.74, 11.868], [2.561, 2.742, 13.001], [7.565, 9.588, 8.75], [6.233, 4.165, 5.319], [5.957, 0.57, 14.636], [6.339, 5.727, 5.649], [6.504, 0.295, 8.524], [4.96, 0.626, 9.046], [1.154, 9.076, 11.31], [2.498, 0.951, 5.634], [7.126, 8.416, 7.731], [6.422, 2.822, 6.187], [9.533, 4.225, 5.425], [1.284, 7.472, 11.68], [5.732, 6.832, 9.451], [3.72, 1.66, 13.323], [3.994, 7.583, 11.344], [5.906, 7.376, 7.961], [9.54, 2.636, 16.61], [10.471, 5.389, 18.209], [3.64, 6.913, 20.101], [8.818, 7.046, 23.487], [5.2, 2.779, 19.77], [1.814, 8.301, 21.902], [3.707, 9.452, 20.284], [1.818, 0.326, 22.097], [3.567, 9.713, 22.386], [5.317, 8.301, 21.904], [7.082, 5.548, 18.638], [0.07, 5.897, 23.91], [3.567, 3.09, 23.858], [8.817, 5.574, 22.101], [0.067, 8.336, 23.859], [5.315, 3.05, 21.901], [7.063, 3.089, 23.857], [7.066, 8.339, 23.862], [3.568, 0.65, 23.911], [8.617, 4.077, 18.069], [3.701, 4.099, 20.263], [7.013, 1.664, 20.114], [3.567, 4.461, 22.386], [0.067, 9.711, 22.389], [8.641, 1.44, 18.151], [9.614, 3.489, 14.898], [0.068, 3.088, 23.855], [7.066, 0.649, 23.916], [1.818, 3.051, 21.901], [7.035, 9.447, 20.311], [10.306, 4.318, 20.194], [3.568, 5.899, 23.913], [0.094, 1.746, 19.866], [8.816, 8.301, 21.904], [5.319, 0.325, 22.097], [8.782, 2.848, 19.802], [5.494, 6.699, 18.129], [5.316, 5.575, 22.098], [2.582, 9.781, 11.48], [7.067, 9.712, 22.391], [1.764, 9.988, 18.382], [1.819, 7.046, 23.484], [1.725, 3.23, 19.666], [0.335, 7.098, 19.396], [7.084, 0.143, 18.737], [8.816, 0.325, 22.102], [2.413, 6.414, 14.152], [5.318, 1.796, 23.485], [8.73, 6.596, 18.171], [8.817, 1.797, 23.486], [5.316, 7.046, 23.487], [7.065, 5.9, 23.911], [5.618, 9.299, 18.151], [4.428, 8.51, 16.754], [3.143, 2.054, 18.84], [0.068, 0.649, 23.912], [1.818, 1.798, 23.484], [4.209, 2.465, 15.991], [2.986, 7.646, 17.811], [2.086, 8.332, 19.645], [7.066, 4.462, 22.386], [0.043, 9.424, 20.272], [0.068, 4.462, 22.385], [3.541, 10.091, 16.183], [6.987, 4.19, 20.195], [7.65, 6.052, 14.445], [8.98, 7.971, 19.759], [1.82, 5.576, 22.094], [10.406, 0.185, 18.604], [3.563, 8.34, 23.856], [8.816, 3.05, 21.902], [5.309, 8.06, 19.858], [3.333, 5.216, 16.367], [5.607, 1.458, 18.066], [7.651, 3.773, 12.334], [5.658, 7.804, 15.308], [5.447, 4.043, 18.089], [3.698, 5.674, 18.486], [5.167, 6.077, 13.315], [5.608, 2.693, 16.811], [1.88, 5.055, 18.824], [0.511, 3.374, 17.753], [0.683, 5.644, 16.24], [2.073, 5.206, 15.308], [9.338, 7.75, 11.451], [7.091, 2.739, 16.053], [0.407, 1.049, 16.746], [8.768, 9.424, 18.347], [4.633, 9.821, 9.932], [3.388, 6.142, 12.448], [7.13, 6.921, 20.106], [2.561, 0.952, 17.125], [8.897, 4.664, 13.524], [6.393, 7.047, 13.971], [10.276, 5.349, 12.215], [5.285, 0.785, 13.226]]}, "structure_after_r2SCAN": {"cell_angstrom": [10.5, 10.5, 29.0], "elements": "Si O O O O O O O O O Si Si O Si O O O O O Si O O Si Si Si O O Si O O O O O Si Si Si Si O O O Si O Si O O Si O Si O O O O O O O Si Si O O Si O Si Si O O Si O O O O O Si Hf Hf O Hf Hf O O O Hf O Hf O O O O O O O O O O O Hf Hf O O O O O O O O O O O Hf O O O Hf O Hf Hf O Hf O O Hf O Hf Hf O O Hf O O Hf O O Hf Hf O Hf O O O Hf O Hf O O Hf O O O O O Sc O V O O O V O O O O O Sc O Sc Sc V O V", "tags": "010010000000111110100001100110100011110101010110101010110010011000011110111212122212222222211122112221121221121212111212122211122111212111121221111111111111111111111111", "positions_angstrom": [[1.001, 0.464, 6.082], [0.266, 10.084, 12.173], [0.733, 9.462, 5.456], [10.414, 1.648, 5.741], [5.01, 9.709, 12.616], [9.079, 9.995, 8.42], [3.467, 5.588, 7.294], [7.79, 6.24, 5.094], [2.524, 7.428, 5.469], [0.857, 7.606, 7.407], [3.625, 1.691, 6.546], [9.263, 5.832, 5.677], [9.194, 1.664, 12.18], [4.142, 9.176, 11.345], [6.512, 1.492, 12.081], [5.359, 4.581, 10.586], [7.268, 6.437, 11.344], [1.061, 4.887, 7.644], [0.759, 9.17, 9.75], [0.24, 6.236, 8.037], [2.949, 3.075, 7.033], [9.174, 3.035, 7.774], [0.988, 7.881, 5.805], [6.551, 5.619, 10.166], [4.172, 3.489, 10.382], [4.939, 6.402, 5.146], [7.831, 2.153, 5.716], [0.127, 1.133, 11.693], [0.15, 6.242, 9.637], [4.55, 7.909, 7.226], [4.695, 2.034, 9.907], [6.599, 3.22, 7.774], [0.977, 0.293, 7.688], [2.572, 4.368, 7.907], [7.826, 2.368, 11.645], [0.077, 10.409, 8.968], [10.535, 6.58, 11.229], [7.454, 9.036, 10.291], [10.41, 6.859, 5.084], [7.314, 8.363, 12.91], [3.802, 6.824, 6.261], [7.875, 2.371, 10.007], [9.294, 2.764, 6.15], [7.741, 4.872, 9.369], [5.089, 1.95, 5.878], [7.843, 7.964, 11.44], [3.011, 4.092, 9.426], [7.906, 3.385, 8.751], [1.345, 2.047, 12.277], [3.947, 0.714, 7.779], [2.265, 3.686, 14.2], [9.305, 6.053, 7.301], [0.12, 1.137, 10.048], [6.349, 5.993, 7.256], [3.419, 3.697, 11.85], [2.651, 2.71, 12.976], [7.565, 9.588, 8.75], [6.233, 4.165, 5.319], [6.1, 0.622, 14.645], [6.339, 5.727, 5.649], [6.504, 0.295, 8.524], [4.969, 0.627, 9.041], [1.219, 9.08, 11.31], [2.498, 0.951, 5.634], [7.126, 8.416, 7.731], [6.422, 2.822, 6.187], [9.533, 4.225, 5.425], [1.346, 7.488, 11.656], [5.755, 6.842, 9.45], [3.805, 1.629, 13.309], [4.143, 7.586, 11.376], [5.906, 7.376, 7.961], [10.179, 2.654, 16.529], [10.876, 5.439, 18.103], [4.061, 6.946, 19.94], [9.219, 7.059, 23.276], [5.532, 2.759, 19.536], [2.215, 8.314, 21.692], [4.103, 9.476, 20.081], [2.218, 0.339, 21.886], [3.968, 9.726, 22.175], [5.717, 8.314, 21.694], [7.457, 5.582, 18.442], [0.471, 5.91, 23.699], [3.967, 3.103, 23.646], [9.218, 5.587, 21.89], [0.468, 8.349, 23.648], [5.716, 3.063, 21.69], [7.464, 3.102, 23.646], [7.467, 8.352, 23.651], [3.969, 0.663, 23.7], [9.11, 4.069, 17.862], [4.1, 4.135, 20.067], [7.382, 1.664, 19.835], [3.968, 4.474, 22.175], [0.468, 9.724, 22.178], [9.064, 1.47, 17.855], [9.799, 3.317, 14.774], [0.468, 3.101, 23.644], [7.467, 0.662, 23.705], [2.218, 3.064, 21.69], [7.451, 9.482, 20.06], [10.71, 4.306, 19.986], [3.968, 5.912, 23.702], [0.488, 1.78, 19.591], [9.217, 8.314, 21.694], [5.72, 0.338, 21.886], [9.142, 2.855, 19.598], [5.872, 6.759, 17.95], [5.717, 5.588, 21.887], [2.655, 9.759, 11.527], [7.467, 9.724, 22.18], [2.166, 9.974, 18.253], [2.219, 7.059, 23.274], [2.151, 3.27, 19.487], [0.687, 7.146, 19.249], [7.465, 0.182, 18.441], [9.217, 0.338, 21.891], [2.693, 6.377, 14.003], [5.718, 1.809, 23.274], [9.111, 6.611, 18.002], [9.218, 1.81, 23.275], [5.717, 7.059, 23.276], [7.466, 5.913, 23.7], [5.931, 9.391, 17.95], [4.739, 8.52, 16.609], [3.641, 2.008, 18.804], [0.468, 0.662, 23.7], [2.219, 1.811, 23.273], [4.11, 2.475, 16.003], [3.324, 7.634, 17.657], [2.481, 8.324, 19.483], [7.466, 4.475, 22.175], [0.384, 9.463, 20.08], [0.469, 4.475, 22.174], [3.834, 10.044, 15.952], [7.445, 4.212, 19.97], [8.001, 6.08, 14.405], [9.315, 8.024, 19.559], [2.22, 5.589, 21.883], [10.812, 0.163, 18.412], [3.964, 8.353, 23.645], [9.217, 3.064, 21.691], [5.706, 8.113, 19.66], [3.667, 5.232, 16.217], [6.112, 1.593, 17.664], [7.731, 3.817, 12.268], [6.02, 7.792, 15.248], [5.722, 4.126, 17.938], [4.092, 5.692, 18.35], [5.463, 5.994, 13.334], [5.64, 2.88, 16.535], [2.266, 5.154, 18.752], [1.147, 3.442, 17.54], [0.973, 5.687, 16.094], [2.364, 5.221, 15.209], [9.422, 7.754, 11.382], [6.716, 3.302, 15.416], [0.913, 1.023, 16.58], [9.148, 9.448, 18.105], [4.653, 9.845, 9.958], [3.758, 6.02, 12.392], [7.5, 6.932, 19.912], [2.984, 0.938, 16.976], [9.052, 4.569, 13.499], [6.694, 7.008, 13.926], [10.36, 5.33, 12.178], [5.39, 0.794, 13.244]]}, "run_times": ["melt and quench of 2 cells with the learned potential PET-MAD, 64 runs (168 atoms): 1,994 to 5,073 s each on 4 vCPUs (AMD EPYC, Intel Xeon).", "r²SCAN relaxation, 128 runs (168 atoms): 128 to 999 s each on 16 vCPUs (AMD EPYC, Intel Xeon).", "HSE06 single point, 4 runs (168 atoms): 721 to 1,553 s each on 16 vCPUs (AMD EPYC, Intel Xeon)."]}